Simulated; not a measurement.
{"formula": "Bi2Te3", "space_group": "R-3m", "property": "relaxed structure and ground state", "method": {"name": "r²SCAN+D3", "program": "dft", "in_general": "The crystal is relaxed with density functional theory in a plane-wave PAW code, using r²SCAN+D3, with spin. That is r²SCAN, a meta-GGA functional, with the D3(BJ) correction for dispersion forces. DFT starts from a learned potential's guess (PET-MAD or PET-OMat) where that lies near the starting structure, and from the starting structure too where the guess goes far. A few collinear magnetic orders are tried wherever a moment survives, and the relaxation keeps the starting symmetry unless such an order lowers it. All this is at 0 K, for perfectly ordered crystals, without zero-point energy, spin–orbit coupling or a Hubbard U. D3 adds an attraction between pairs of atoms, whose strength goes by their elements and their numbers of neighbours. It is used with Becke–Johnson damping and without its three-body term. D4 has one, but its pair terms differ too, since they depend on charges and have other fitted numbers. In the binding between layers, chains or molecules, that difference outweighed the triples in about half of 38 crystals that we compared. For some elements the pairs' strength can change abruptly with the number of neighbours, which put steps of up to 75 meV per atom in the energies of their measured crystals as we scaled the cells. Such steps turned up with Cr, Mn, Fe, Co, Ni, Ge, Mo, Tc, Ru, Pd, In, Sn, W, Re, Tl and Pb, though seldom with some of them.", "caveats": ["Spin–orbit coupling, which is left out, may narrow or close this gap. In our tests on 266 insulators with bismuth, pooled over methods from PBE and r²SCAN to hybrids and G₀W₀, it took 0.45 eV off the gap in the median, and up to 1.7."]}, "values": {"volume_Å3_per_atom": 35.05, "density_g_per_cm3": 7.59, "formation_energy_eV_per_atom": -0.271, "band_gap_eV": 0.72, "least_direct_gap_eV": 0.72, "magnetic_order": "none"}, "structure": {"cell": {"a": 4.392, "c": 31.475}, "sites": [["Bi", "6c", 0, 0, 0.3982], ["Te", "3a", 0, 0, 0], ["Te", "6c", 0, 0, 0.2142]], "relaxed_in": "r²SCAN+D3", "starting_structure": "a measured one from the Crystallography Open Database", "before_relaxation": {"space_group": "R-3m", "cell": {"a": 4.395, "c": 30.44}, "sites": [["Bi", "6c", 0, 0, 0.4005], ["Te", "3a", 0, 0, 0], ["Te", "6c", 0, 0, 0.2097]]}}, "measured": ["Measured at an unlisted temperature: a = 4.395 Å and c = 30.440 Å (Feutelais et al., Materials Research Bulletin, 1993; COD 9012064). The relaxed volume is 3.3% larger. In the measured cell, the relaxed fractional coordinates put every atom within 0.14 Å of its measured place."], "notes_on_the_results": {"notes": ["Relaxed Bi₂Te₃: space group R-3m, 5 atoms in the primitive cell, 35.05 Å³ per atom, 7.59 g/cm³", "Neighbours: Bi has 6 Te (3 at 3.06 and 3 at 3.25 Å) [BiTe₆ octahedron, angles 85 to 92°]. Te1 has 6 Bi at 3.25 Å. Te2 has 3 Bi at 3.06 Å.", "The strongest bonds, judged by their lengths, form layers, and the shortest contact between those is Te–Te at 3.92 Å.", "DFT ends in this structure both from the starting structure and from a learned potential's guess.", "Formation energy: −0.271 eV per atom, from rhombohedral Bi (space group R-3m) and trigonal Te (space group P3_121).", "Magnetism: no moments survive from a start with parallel spins.", "Band gap (r²SCAN+D3): 0.72 eV, direct, at Γ. Spin–orbit coupling, which is left out, may narrow or close this gap. In our tests on 266 insulators with bismuth, pooled over methods from PBE and r²SCAN to hybrids and G₀W₀, it took 0.45 eV off the gap in the median, and up to 1.7."]}, "run_times": {"this_calculation": ["r²SCAN+D3 single point, 2 runs (5 atoms, spin-polarised): 8 s (50 k-points) and 8 s (64 k-points) on 4 vCPUs (Intel Xeon).", "r²SCAN+D3 relaxation, 5 runs (5 atoms): from 9 s (64 k-points, 4 steps) to 47 s (338 k-points, 8 steps) on 4 vCPUs (Intel Xeon), summing to 2.6 min.", "r²SCAN+D3 single point with band energies, 2 runs (5 atoms, 144 k-points): 9 s (bands at 16 k-points) and 10 s (bands at 94 k-points) on 4 vCPUs (Intel Xeon).", "s-dftd3, D3 dispersion energies at several volumes (5 atoms): 1 s on 4 vCPUs (AMD EPYC).", "Together these used 13 vCPU-minutes."]}}